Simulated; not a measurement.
{"formula": "VSe2", "space_group": "P-3m1", "property": "relaxed structure and ground state", "method": {"name": "rVV10", "program": "VASP 6.6.1", "in_general": "The crystal is relaxed with density functional theory in VASP, a plane-wave PAW code, using rVV10, a nonlocal van der Waals functional, with spin. DFT starts from a learned potential's guess (PET-MAD or PET-OMat) where that lies near the starting structure, and from the starting structure too where the guess goes far. A few collinear magnetic orders are tried wherever a moment survives, and the relaxation keeps the starting symmetry unless such an order lowers it. All this is at 0 K, for perfectly ordered crystals, without zero-point energy, spin–orbit coupling or a Hubbard U. VASP gives the energies, forces and stresses, and our own optimiser moves the atoms and the cell, with the stress corrected for the finite cutoff.", "caveats": ["This functional's exchange is a GGA's, which makes a magnetic insulator's gap far too narrow, or closes it. In our test rev-vdW-DF2 gave NiCl₂ 1.0 eV, where HSE06 gave 4.2.", "The ground state's runs didn't search the filling of the open d or f shell, so a state of lower energy, perhaps with a gap, may have been missed."]}, "notes": ["This functional's exchange is a GGA's, which makes a magnetic insulator's gap far too narrow, or closes it. In our test rev-vdW-DF2 gave NiCl₂ 1.0 eV, where HSE06 gave 4.2."], "caution": "Some of these results are doubtful; see the notes after them.", "values": {"volume_Å3_per_atom": 20.9, "density_g_per_cm3": 5.53, "formation_energy_eV_per_atom": -0.626, "band_gap_eV": 0.0, "magnetic_order": "ferromagnetic", "net_spin_moment_μB_per_formula_unit": 0.79, "largest_atomic_spin_moment_μB": 0.8}, "structure": {"cell": {"a": 3.419, "c": 6.195}, "sites": [["V", "1a", 0, 0, 0], ["Se", "2d", "1/3", "2/3", 0.2537]], "relaxed_in": "rVV10", "starting_structure": "a calculated one from the Materials Project", "before_relaxation": {"space_group": "P-3m1", "cell": {"a": 3.426, "c": 6.35}, "sites": [["V", "1a", 0, 0, 0], ["Se", "2d", "1/3", "2/3", 0.2413]]}}, "notes_on_the_results": {"notes": ["Relaxed VSe₂: space group P-3m1, 3 atoms in the primitive cell, 20.90 Å³ per atom, 5.53 g/cm³", "Neighbours: V has 6 Se at 2.52 Å [VSe₆ octahedron, angles 85 to 95°]. Se has 3 V at 2.52 Å. The shortest V–V distance is 3.42 Å.", "The strongest bonds, judged by their lengths, form layers, and the shortest contact between those is Se–Se at 3.63 Å.", "DFT ends in this structure both from the starting structure and from a learned potential's guess.", "Formation energy: −0.626 eV per atom, from bcc V (space group Im-3m) and trigonal Se (space group P3_121).", "Magnetism: undecided, since the lowest states are too close to rank with confidence. One has opposed spins and no net moment, and the results here are for another, which is ferromagnetic, with a net moment of 0.79 μB per formula unit (μ₀M = 0.147 T). The moments within atomic spheres, whose radii are about 0.4 of each atom's shortest bond and so grow with it, are V 0.80, Se −0.05 μB.", "This is the lowest state found from eight collinear starts. On the structure relaxed from parallel spins, rougher runs with fewer k-points give the states these energies in meV per V, by the share of V–V pairs that are opposed: parallel, 0; none at 3.42 Å, none at 5.93 Å and all at 6.19 Å, +2.7; 2/3 at 3.42 Å, 1/3 at 5.93 Å and none at 6.19 Å, +13.7; 2/3 at 3.42 Å, 1/3 at 5.93 Å and all at 6.19 Å, +15.3. With each relaxed and with the full k-points, the best other state lies 1.9 meV per V higher. The list leaves out further states, from +20 up.", "Band gap (rVV10): none, so it is a metal. The density of states at the Fermi level, averaged over about 0.1 eV, is 0.47 per eV per atom. Its spin polarisation is 7%, in favour of the minority spin."]}, "run_times": {"this_calculation": ["VASP, rVV10 single point, 13 runs (light settings): from 16 s (3 atoms, 72 k-points, spin-polarised) to 4.0 min (12 atoms, 144 k-points, spin-polarised) on 16 vCPUs, summing to 17 min.", "The learned potential PET-OMat, finite-difference Hessian to precondition DFT's relaxation, 8 runs: from 8 s (3 atoms) to 9 s (12 atoms) on 4 vCPUs (Intel Xeon), summing to 67 s.", "VASP, rVV10 relaxation, 8 runs (spin-polarised): from 47 s (3 atoms, 196 k-points, 3 steps) to 56 min (12 atoms, 576 k-points, 4 steps) on 16 vCPUs (AMD EPYC), summing to 1.7 h.", "VASP, rVV10 single point with band energies (3 atoms, 2,304 k-points, bands at 202 k-points, spin-polarised): 1.9 min on 16 vCPUs (AMD EPYC).", "Together these used 32 vCPU-hours."]}}